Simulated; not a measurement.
{"formula": "KCu2IBrCl", "space_group": "P2_1/m", "property": "Bader charges", "method": {"name": "r²SCAN+rVV10, with Bader's analysis of the density", "program": "our DFT code", "known_error": "In our tests on over 100 crystals, our DFT code's and VASP's mean charges of an element differed by 0.01 e in the median, and by about 0.3 e at most, in perchlorates, where our DFT code's match a calculation with all the electrons."}, "notes": ["A Bader charge is not an oxidation state: in a salt it's usually smaller, and in an alloy it also counts how the atoms share the space.", "Our own script averages the atoms' charges, and gives any maximum of the density on a bond between two like atoms of a non-metal or metalloid to those atoms.", "The values leave out spin–orbit coupling.", "The remaining notes are on the crystal's structure and ground state.", "r²SCAN binds monovalent Cu in halides too weakly against divalent Cu and the metal, by 0.3 to 0.5 eV for each Cu atom in our tests against measurement. So it makes the real CuCl, CuBr and CuI unstable, and halides with less Cu too stable.", "r²SCAN+rVV10 puts Cu's and Ag's filled d levels too high, so such a compound's gap is typically 1 to 2 eV too narrow, and can close."], "values": {"mean_charges_e": {"K": 0.86, "Cu": 0.43, "I": -0.36, "Br": -0.64, "Cl": -0.72}, "mean_basin_volumes_Å3": {"K": 21.5, "Cu": 13.3, "I": 42.4, "Br": 35.0, "Cl": 28.8}}, "structure": {"cell": {"a": 7.273, "b": 5.25, "c": 8.65, "beta": 110.85}, "sites": [["K", "2e", 0.149, 0.25, 0.369], ["Cu", "4f", 0.3907, 0.5012, 0.8495], ["I", "2e", 0.7297, 0.25, 0.9351], ["Br", "2e", 0.6086, 0.25, 0.3943], ["Cl", "2e", 0.1066, 0.25, 0.7175]], "relaxed_in": "r²SCAN+rVV10", "starting_structure": "a calculated one from the Open Quantum Materials Database"}, "ground_state": {"method": "r²SCAN+rVV10", "program": "our DFT code", "energy_above_hull_meV_per_atom": 8, "magnetic_order": "none"}, "run_times": {"this_property": ["Our DFT code, r²SCAN+rVV10 single point with Bader charges (12 atoms, 120 k-points): 15 s on 16 vCPUs (Intel Xeon)."]}}